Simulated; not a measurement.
{"formula": "Y4Ni2InGe4", "space_group": "C2/m", "property": "Bader charges", "method": {"name": "r²SCAN, with Bader's analysis of the density", "program": "our DFT code", "known_error": "In our tests on over 100 crystals, our DFT code's and VASP's mean charges of an element differed by 0.01 e in the median, and by about 0.3 e at most, in perchlorates, where our DFT code's match a calculation with all the electrons."}, "notes": ["Sites are numbered by element in the order of the structure's list, and are given only where an element's atoms differ by 0.05 e or more.", "A Bader charge is not an oxidation state: in a salt it's usually smaller, and in an alloy it also counts how the atoms share the space.", "Our own script averages the atoms' charges, and gives any maximum of the density on a bond between two like atoms of a non-metal or metalloid to those atoms.", "Electrons between the atoms, as in an electride, count as an atom's unless the density has a maximum there."], "values": {"mean_charges_e": {"Y": 1.61, "Ni": -0.61, "In": -0.6, "Ge": -1.15}, "charges_of_unlike_sites_e": {"Ge1": -1.2, "Ge2": -1.1}, "mean_basin_volumes_Å3": {"Y": 15.9, "Ni": 16.0, "In": 28.6, "Ge": 23.5}}, "structure": {"cell": {"a": 15.491, "b": 4.227, "c": 7.034, "beta": 108.67}, "sites": [["Y", "4i", 0.345, 0, 0.0618], ["Y", "4i", 0.4072, 0, 0.6087], ["Ni", "4i", 0.2153, 0, 0.6491], ["In", "2a", 0, 0, 0], ["Ge", "4i", 0.0646, 0, 0.662], ["Ge", "4i", 0.2063, 0, 0.2785]], "relaxed_in": "r²SCAN", "starting_structure": "a calculated one, made by putting other elements into a structure from the Materials Project or the Crystallography Open Database and relaxing it with the learned potential PET-OMat"}, "ground_state": {"method": "r²SCAN", "program": "our DFT code", "energy_above_hull_meV_per_atom": 0, "magnetic_order": "none"}, "run_times": {"this_property": ["Our DFT code, r²SCAN single point with Bader charges (11 atoms, 432 k-points): 21 s on 16 vCPUs (AMD EPYC)."]}}